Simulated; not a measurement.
{"formula": "NOF", "space_group": "P2_12_12_1", "property": "band gap under pressure", "method": {"name": "r²SCAN+rVV10, from cells of slightly less and more volume with the shape and atoms relaxed, at 0 K", "program": "dft", "known_error": "In our tests of r²SCAN on nine mostly stiff crystals without moments, the gap's dE/d ln V was on average 1.0 eV from the measured one and its dE/dP 7 meV per GPa, though a soft crystal's error per GPa can be many times that."}, "notes": ["Its molecules, chains or layers are only weakly bound to one another, so the modulus, and any slope per GPa, is rough.", "The remaining notes are on the crystal's structure and ground state.", "In a crystal of molecules, the gap in r²SCAN+rVV10 was typically 35 to 45% narrower than by G₀W₀ in our tests."], "structure": {"cell": {"a": 3.836, "b": 4.151, "c": 10.08}, "sites": [["N", "4a", 0.1823, -0.0133, 0.0904], ["O", "4a", 0.0866, 0.0499, 0.6543], ["F", "4a", 0.0078, 0.3507, 0.1233]], "relaxed_in": "r²SCAN+rVV10", "starting_structure": "a calculated one from the Materials Project"}, "values": {"gap_slope_with_pressure_meV_per_GPa": -151, "gap_slope_with_log_volume_eV": 1.67, "least_direct_gap_slope_with_log_volume_eV": 1.2, "hydrostatic_bulk_modulus_GPa": 11.0}, "ground_state": {"method": "r²SCAN+rVV10", "program": "dft", "energy_above_hull_meV_per_atom": 0, "band_gap_eV": 3.45, "magnetic_order": "none"}, "notes_on_the_results": {"notes": ["With 2% less and more volume (steps of 0.02 in ln V), and the shape and atoms relaxed, the pressure changes by +0.24 and −0.20 GPa, which is a bulk modulus of 11.0 GPa. Each 1% of volume changes a by 0.48%, b by 0.28% and c by 0.24%.", "The r²SCAN+rVV10 gap changes by −34 meV when squeezed and by +33 meV when stretched, so dE/d ln V is 1.67 eV and dE/dP is −151.2 meV per GPa.", "The least direct gap changes by −24 meV when squeezed and by +24 meV when stretched, so its dE/d ln V is 1.20 eV and its dE/dP is −108.2 meV per GPa."]}, "run_times": {"this_property": ["r²SCAN+rVV10 relaxation in a fixed cell, 8 runs (12 atoms, 240 k-points): from 7 s (1 step) to 21 s (7 steps) on 16 vCPUs, summing to 97 s.", "r²SCAN+rVV10 single point with band energies, 3 runs (12 atoms, 60 k-points): from 9 s to 11 s (both of those: bands at 49 k-points) on 4 vCPUs (AMD EPYC), summing to 30 s.", "Together these used 28 vCPU-minutes."]}}